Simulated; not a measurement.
{"molecule": "Ti(NCO)(OMe)3", "what": "How (isocyanato)trimethoxotitanium ionises, takes up an electron and breaks into ions, in the gas", "formula": "C4H9NO4Ti", "ligands": {"NCO": "isocyanato", "OMe": "methoxo"}, "about": "Each species is calculated as one molecule in vacuum, in its lowest form found. Molecules are chosen to fill series, and some have never been made.", "series": ["The ions of Ti(OMe)3X, in the gas", "The ions of Ti(NCO)X3, in the gas", "The ions of Ti(NCO)₄₋ₙ(OMe)ₙ, in the gas", "Ions by the loss of X from Ti(OMe)3X, in the gas", "Ions by the loss of NCO from Ti(NCO)X3, in the gas", "Ions by the loss of OMe from Ti(OMe)3X, in the gas", "Ions by the loss of X from Ti(NCO)X3, in the gas"], "method": {"program": "PySCF 2.15.1, with density fitting. Our own code converges most of its orbitals, by direct minimisation, moves the atoms, and does some of its sums in a faster order.", "structures": "Relaxed in ωB97X-D3(BJ) and def2-TZVP (def2-SVP on C and H past 12 atoms), with core potentials beyond Kr, and with diffuse s and p functions for an anion. Differences of its forces gave the harmonic vibrations. Hirshfeld's charges and spins rest on spherical, spin-restricted Hartree–Fock atoms in their ground configurations, with fractional fillings.", "search": "A neutral's shapes, conformers and spins were searched with the learned potential OrbMol-v2, and then with DFT. Each ion was relaxed in its likely spins, first in def2-SVP, from the neutral's structure, from forms that the potential proposed and, with up to 8 atoms, from stretched and bent ones. It's the lowest form that any start reached, even if its bonds changed. Other isomers weren't searched for, and may lie lower.", "energies": "Differences of single points on those structures, with all electrons and scalar relativity (X2C), in x2c-TZVPPall with diffuse s, p and d functions (on H, x2c-TZVPall with a diffuse s). Each electronic state is the lowest found in ωB97X-D3(BJ), and the other methods start from it. Open shells are unrestricted, and so is a singlet where that was found to lower it. The main method is ωB97M-V, whose VV10 term is added after convergence, and B2GP-PLYP is a double hybrid. Each species has the spin that is lowest in ωB97M-V, unless all three other functionals put another lower. PBE0, and r²SCAN more so, tend to spread a hole or an extra electron too widely, which makes such ions too stable. An anion counts only if it holds its electron, in ωB97M-V and at its own structure, since the energy of one that doesn't depends on the basis.", "shared_terms": "Every method's value includes the same spin–orbit shift, from two-component X2C with Boettger's screening, in a split-valence basis, with 30% exact and 70% non-collinear Slater exchange, whose spin part is scaled where a transition metal's spin would otherwise change. In tests that scaling itself lowered a state by up to 0.14 eV (2% of an ionisation energy), and which states had it isn't recorded. The shift can also miss much of a degenerate level's lowering, which matters most in small radicals of heavy metals. Adiabatic values and thresholds are for 0 K, with the same unscaled zero-point energies. Vertical ones have none. An affinity is positive where the anion lies below the neutral.", "neutrals_whose_search_was_refined_in_PBE0-D3(BJ)_in_dft": ["Ti(NCO)(OMe)3", "Ti(OMe)3", "NCO", "OCH3"]}, "checks_against_measurements": ["On 24 measured vertical ionisation energies of transition metals' compounds (d⁰ and d¹⁰ halides and oxides, metallocenes and two carbonyls), ωB97M-V is off by a mean of 0.22 eV (2.3%), which passes the limit of 5% that was set beforehand, as do its trends. It had no case like this one, so this counts as unchecked.", "On 23 measured adiabatic ionisation energies of transition metals' compounds (small oxides, carbonyls, Cp compounds and three monofluorides), ωB97M-V is off by a mean of 0.22 eV (2.9%), which passes the limit of 5% that was set beforehand, as do its trends. It had no case like this one, so this counts as unchecked.", "On 36 measured adiabatic electron affinities of transition metals' compounds (mostly oxides and carbonyls, with only two halides), ωB97M-V is off by a mean of 0.20 eV (9.8%), which passes the limit of 12% that was set beforehand, as do its trends. It had no case like this one, so this counts as unchecked.", "On 14 measured vertical detachment energies (two thirds of them of metal halides' closed-shell anions), ωB97M-V is off by a mean of 0.13 eV (2.7%), but that is too few to judge. It gave no value for 1 more. Its mean signed error is -2.0%, and its largest is 0.22 eV. Its differences between related molecules are 17% off, and 5 of the 5 that are clearly not zero have the right sign. The other methods' mean errors are PBE0-D3(BJ) 11.1% on 14, r²SCAN-D4 15.0% on 14, B2GP-PLYP-D3(BJ) 5.4% on 14, CCSD(T) 1.2% on 14.", "On 16 measured thresholds of dissociative ionisation (of halomethanes, three hydrides and three carbonyls), ωB97M-V is off by a mean of 0.25 eV (2.1%), which passes the limit of 3% that was set beforehand, as do its trends. It had no case like this one, so this counts as unchecked.", "Vertical affinities and the other thresholds have no check of their own."], "check_of_the_search": "120 of these molecules, of up to 25 atoms, were drawn at random and calculated again from other starts, with twice the search. Of 63 main-group ones, 59 kept their ionisation energies and adiabatic affinity within 0.05 eV (about 0.5% of an ionisation energy), and in 1 a value changed by over 0.2 eV or only one search found the ion. Of 57 with a transition metal, 54 kept their ionisation energies and adiabatic affinity within 0.05 eV (about 0.5% of an ionisation energy), and in none a value changed by over 0.2 eV or only one search found the ion.", "check_in_a_second_code": "Psi4 1.11 repeated ωB97M-V's single points for 56 small molecules drawn at random, from its own first guess and with no search for the electronic state. Of 99 adiabatic ionisation energies and affinities, 88 agree within 0.02 eV (about 0.2% of an ionisation energy, or 1% of an affinity), and 9 differ by over 0.1 eV. In 8 of those Psi4's total energies are the higher, as they would be if it stopped in a higher state. The median difference is 0.3 meV. ", "doubts": ["For 53 smaller compounds of Ti(IV), ωB97M-V's adiabatic affinities were a median 0.24 eV (14%) above CCSD(T)'s, its covalent bond energies 0.31 eV (8%) below, and its thresholds of attachment 0.37 eV (15%) below. The double hybrid's medians were within about 0.1 eV.", "Some of these results are doubtful; see the notes after them."], "ionisation": {"vertical_ionisation_energy": {"eV": {"ωB97M-V": 10.0, "PBE0-D3(BJ)": 9.6, "r²SCAN-D4": 9.2, "B2GP-PLYP-D3(BJ)": 10.01}, "agreement": "They agree on its sign, and span 0.81 eV (8% of ωB97M-V's).", "of_which_eV": {"spin–orbit": 0.0}}, "adiabatic_ionisation_energy": {"eV": {"ωB97M-V": 9.35, "PBE0-D3(BJ)": 9.18, "r²SCAN-D4": 9.05, "B2GP-PLYP-D3(BJ)": 9.35}, "agreement": "They agree on its sign, and span 0.30 eV (3% of ωB97M-V's).", "of_which_eV": {"zero-point": -0.07, "spin–orbit": 0.0}}, "the_ion's_relaxation_from_the_neutral's_structure_in_ωB97M-V_eV": -0.58, "the_orbital_that_is_emptied_in_ωB97M-V": {"percent_on": {"N 2p": 47, "O 2p": 46}, "rms_radius_Å": 2.1, "without_that_electron_it_is_a": "doublet"}}, "attachment": {"vertical_electron_affinity": {"eV": {"ωB97M-V": 0.04, "PBE0-D3(BJ)": 0.01, "r²SCAN-D4": 0.0, "B2GP-PLYP-D3(BJ)": -0.27}, "agreement": "They leave its sign open, as one is within 0.05 eV of zero, and span 0.31 eV.", "of_which_eV": {"spin–orbit": 0.0}}, "adiabatic_electron_affinity": {"eV": {"ωB97M-V": 1.17, "PBE0-D3(BJ)": 0.97, "r²SCAN-D4": 0.64, "B2GP-PLYP-D3(BJ)": 0.82}, "agreement": "They agree on its sign, and span 0.53 eV (45% of ωB97M-V's).", "of_which_eV": {"zero-point": 0.1, "spin–orbit": 0.0}}, "anion's_vertical_detachment_energy": {"eV": {"ωB97M-V": 2.04, "PBE0-D3(BJ)": 1.81, "r²SCAN-D4": 1.35, "B2GP-PLYP-D3(BJ)": 1.64}, "agreement": "They agree on its sign, and span 0.69 eV (34% of ωB97M-V's).", "of_which_eV": {"spin–orbit": 0.0}}, "the_ion's_relaxation_from_the_neutral's_structure_in_ωB97M-V_eV": -1.03, "the_extra_electron's_orbital_in_the_relaxed_anion_in_ωB97M-V": {"percent_on": {"Ti 3d": 79, "O 2p": 7, "beyond the free atoms' filled and partly filled shells": 8}, "rms_radius_Å": 1.3, "without_that_electron_it_is_a": "singlet"}}, "breaking": {"a_threshold_is": "The least energy that an electron has to bring, for two parts at rest in their lowest forms. An ion can appear later than that, since no barrier or rate of breaking is calculated, and attachment happens only at the molecule's resonances, which aren't calculated either. A negative threshold means that the step gives out energy. To break a bond into neutrals or an ion pair, an electron usually has to excite the molecule first, which can take several eV more than the energy given. Only the breaks that are listed were calculated, and another, such as one within a ligand or the loss of H2 or HX, may need less.", "breaks": [{"parts": [{"species": "Ti(OMe)3", "name": "trimethoxotitanium", "spins": {"Ti(OMe)3": "doublet", "Ti(OMe)3⁺": "singlet", "Ti(OMe)3⁻": "singlet"}, "in_ωB97M-V_eV": {"adiabatic ionisation energy": 6.77, "adiabatic electron affinity": 0.06}}, {"species": "NCO", "name": "the neutral radical of the isocyanato ligand", "spins": {"NCO": "doublet", "NCO⁺": "triplet", "NCO⁻": "singlet"}, "in_ωB97M-V_eV": {"adiabatic ionisation energy": 11.67, "adiabatic electron affinity": 3.48}}], "thresholds": [{"bond dissociation energy at 0 K": "Ti(NCO)(OMe)3 → Ti(OMe)3 + NCO", "eV": {"ωB97M-V": 4.21, "PBE0-D3(BJ)": 4.33, "r²SCAN-D4": 4.52, "B2GP-PLYP-D3(BJ)": 4.62}, "agreement": "They agree on its sign, and span 0.41 eV (10% of ωB97M-V's).", "of_which_eV": {"zero-point": -0.13, "spin–orbit": 0.0}}, {"dissociative ionisation": "e⁻ + Ti(NCO)(OMe)3 → Ti(OMe)3⁺ + NCO + 2 e⁻", "eV": {"ωB97M-V": 10.98, "PBE0-D3(BJ)": 10.96, "r²SCAN-D4": 10.92, "B2GP-PLYP-D3(BJ)": 11.05}, "agreement": "They agree on its sign, and span 0.13 eV (1% of ωB97M-V's).", "of_which_eV": {"zero-point": -0.07, "spin–orbit": 0.0}, "dissociation_energy_of_Ti(NCO)(OMe)3⁺_into_these_in_ωB97M-V_eV": 1.63}, {"dissociative ionisation": "e⁻ + Ti(NCO)(OMe)3 → Ti(OMe)3 + NCO⁺ + 2 e⁻", "eV": {"ωB97M-V": 15.88, "PBE0-D3(BJ)": 16.05, "r²SCAN-D4": 16.25, "B2GP-PLYP-D3(BJ)": 16.33}, "agreement": "They agree on its sign, and span 0.45 eV (3% of ωB97M-V's).", "of_which_eV": {"zero-point": -0.16, "spin–orbit": 0.0}, "dissociation_energy_of_Ti(NCO)(OMe)3⁺_into_these_in_ωB97M-V_eV": 6.53}, {"dissociative attachment": "e⁻ + Ti(NCO)(OMe)3 → Ti(OMe)3⁻ + NCO", "eV": {"ωB97M-V": 4.15, "PBE0-D3(BJ)": 4.42, "r²SCAN-D4": 4.57, "B2GP-PLYP-D3(BJ)": 4.66}, "agreement": "They agree on its sign, and span 0.51 eV (12% of ωB97M-V's).", "of_which_eV": {"zero-point": -0.2, "spin–orbit": 0.0}, "dissociation_energy_of_Ti(NCO)(OMe)3⁻_into_these_in_ωB97M-V_eV": 5.32}, {"dissociative attachment": "e⁻ + Ti(NCO)(OMe)3 → Ti(OMe)3 + NCO⁻", "eV": {"ωB97M-V": 0.73, "PBE0-D3(BJ)": 0.92, "r²SCAN-D4": 1.17, "B2GP-PLYP-D3(BJ)": 1.03}, "agreement": "They agree on its sign, and span 0.44 eV (60% of ωB97M-V's).", "of_which_eV": {"zero-point": -0.11, "spin–orbit": 0.0}, "dissociation_energy_of_Ti(NCO)(OMe)3⁻_into_these_in_ωB97M-V_eV": 1.9}, {"ion pair": "e⁻ + Ti(NCO)(OMe)3 → Ti(OMe)3⁺ + NCO⁻ + e⁻", "eV": {"ωB97M-V": 7.5, "PBE0-D3(BJ)": 7.55, "r²SCAN-D4": 7.57, "B2GP-PLYP-D3(BJ)": 7.45}, "agreement": "They agree on its sign, and span 0.12 eV (2% of ωB97M-V's).", "of_which_eV": {"zero-point": -0.05, "spin–orbit": 0.0}}]}, {"parts": [{"species": "Ti(NCO)(OMe)2", "name": "(isocyanato)dimethoxotitanium", "spins": {"Ti(NCO)(OMe)2": "doublet", "Ti(NCO)(OMe)2⁺": "singlet", "Ti(NCO)(OMe)2⁻": "triplet"}, "in_ωB97M-V_eV": {"adiabatic ionisation energy": 7.37, "adiabatic electron affinity": 0.73}}, {"species": "OCH3", "name": "methoxy radical", "spins": {"OCH3": "doublet", "OCH3⁺": "singlet", "OCH3⁻": "singlet"}, "in_ωB97M-V_eV": {"adiabatic ionisation energy, to OCH3⁺ (rearranged)": 7.17, "adiabatic electron affinity": 1.46}, "notes": ["OCH3⁺ has 1 stretched or broken C–H bond (1.89 Å) and 1 new O–H contact at a bonding distance (0.98 Å).", "In the search's def2-SVP, the lowest form with the neutral's bonds is a triplet 3.5 eV higher, which may not be a minimum."]}], "thresholds": [{"bond dissociation energy at 0 K": "Ti(NCO)(OMe)3 → Ti(NCO)(OMe)2 + OCH3", "eV": {"ωB97M-V": 3.85, "PBE0-D3(BJ)": 3.87, "r²SCAN-D4": 4.12, "B2GP-PLYP-D3(BJ)": 4.19}, "agreement": "They agree on its sign, and span 0.34 eV (9% of ωB97M-V's).", "of_which_eV": {"zero-point": -0.16, "spin–orbit": 0.0}}, {"dissociative ionisation": "e⁻ + Ti(NCO)(OMe)3 → Ti(NCO)(OMe)2⁺ + OCH3 + 2 e⁻", "eV": {"ωB97M-V": 11.22, "PBE0-D3(BJ)": 11.07, "r²SCAN-D4": 11.06, "B2GP-PLYP-D3(BJ)": 11.22}, "agreement": "They agree on its sign, and span 0.16 eV (1% of ωB97M-V's).", "of_which_eV": {"zero-point": -0.13, "spin–orbit": 0.0}, "dissociation_energy_of_Ti(NCO)(OMe)3⁺_into_these_in_ωB97M-V_eV": 1.87}, {"dissociative ionisation": "e⁻ + Ti(NCO)(OMe)3 → Ti(NCO)(OMe)2 + OCH3⁺ (rearranged) + 2 e⁻", "eV": {"ωB97M-V": 11.03, "PBE0-D3(BJ)": 11.23, "r²SCAN-D4": 11.56, "B2GP-PLYP-D3(BJ)": 11.37}, "agreement": "They agree on its sign, and span 0.53 eV (5% of ωB97M-V's).", "of_which_eV": {"zero-point": -0.05, "spin–orbit": 0.0}, "dissociation_energy_of_Ti(NCO)(OMe)3⁺_into_these_in_ωB97M-V_eV": 1.68}, {"dissociative attachment": "e⁻ + Ti(NCO)(OMe)3 → Ti(NCO)(OMe)2⁻ + OCH3", "eV": {"ωB97M-V": 3.13, "PBE0-D3(BJ)": 3.18, "r²SCAN-D4": 3.57, "B2GP-PLYP-D3(BJ)": 3.6}, "agreement": "They agree on its sign, and span 0.47 eV (15% of ωB97M-V's).", "of_which_eV": {"zero-point": -0.25, "spin–orbit": 0.0}, "dissociation_energy_of_Ti(NCO)(OMe)3⁻_into_these_in_ωB97M-V_eV": 4.3}, {"dissociative attachment": "e⁻ + Ti(NCO)(OMe)3 → Ti(NCO)(OMe)2 + OCH3⁻", "eV": {"ωB97M-V": 2.39, "PBE0-D3(BJ)": 2.49, "r²SCAN-D4": 2.73, "B2GP-PLYP-D3(BJ)": 2.69}, "agreement": "They agree on its sign, and span 0.34 eV (14% of ωB97M-V's).", "of_which_eV": {"zero-point": -0.19, "spin–orbit": 0.0}, "dissociation_energy_of_Ti(NCO)(OMe)3⁻_into_these_in_ωB97M-V_eV": 3.56}, {"ion pair": "e⁻ + Ti(NCO)(OMe)3 → Ti(NCO)(OMe)2⁺ + OCH3⁻ + e⁻", "eV": {"ωB97M-V": 9.76, "PBE0-D3(BJ)": 9.69, "r²SCAN-D4": 9.67, "B2GP-PLYP-D3(BJ)": 9.72}, "agreement": "They agree on its sign, and span 0.09 eV (1% of ωB97M-V's).", "of_which_eV": {"zero-point": -0.16, "spin–orbit": 0.0}}]}], "notes": ["In ωB97M-V the lowest dissociative ionisation here is e⁻ + Ti(NCO)(OMe)3 → Ti(OMe)3⁺ + NCO + 2 e⁻, at 10.98 eV. It's the lowest in the other methods too.", "In ωB97M-V the lowest dissociative attachment here is e⁻ + Ti(NCO)(OMe)3 → Ti(OMe)3 + NCO⁻, at 0.73 eV. It's the lowest in the other methods too."]}, "structures": [{"species": "Ti(NCO)(OMe)3", "spin": "singlet", "in_ωB97X-D3(BJ)": {"parts": [{"part": "Ti", "count": 1, "Hirshfeld_charge_e": 0.69}, {"part": "NCO", "count": 1, "distances_Å": {"Ti–N": 1.933}, "Hirshfeld_charge_e": -0.32}, {"part": "OMe", "count": 3, "distances_Å": {"Ti–O": 1.774}, "Hirshfeld_charge_e": -0.12}], "angles_degrees": {"N–Ti–O": [110], "O–Ti–O": [109]}, "zero_point_energy_eV": 3.796, "atoms_Å": "Ti 0.000 0.000 0.000; O 3.496 -1.804 1.751; C 2.543 -1.311 1.268; N 1.574 -0.810 0.778; C 0.526 1.631 -2.474; O 0.332 0.489 -1.673; H -0.157 1.601 -3.339; H 0.332 2.552 -1.898; H 1.564 1.654 -2.844; C -2.145 -1.936 -0.851; O -1.345 -1.156 0.006; H -3.210 -1.706 -0.680; H -1.902 -1.732 -1.908; H -1.978 -3.006 -0.646; C -1.441 1.920 1.826; O -0.466 1.434 0.935; H -2.267 1.197 1.938; H -0.986 2.098 2.814; H -1.849 2.873 1.449"}}, {"species": "Ti(NCO)(OMe)3⁺", "spin": "doublet", "⟨S²⟩_in_ωB97M-V": 0.76, "starts_relaxed": {"by the learned potential": 36, "by DFT": 3}, "in_ωB97X-D3(BJ)": {"parts": [{"part": "Ti", "count": 1, "Hirshfeld_charge_e": 0.76, "Hirshfeld_spin": -0.01}, {"part": "NCO", "count": 1, "distances_Å": {"Ti–N": 1.868}, "Hirshfeld_charge_e": -0.16, "Hirshfeld_spin": 0.0}, {"part": "OMe", "count": 2, "distances_Å": {"Ti–O": 1.721}, "Hirshfeld_charge_e": 0.01, "Hirshfeld_spin": 0.02}, {"part": "OMe", "count": 1, "distances_Å": {"Ti–O": 2.058}, "Hirshfeld_charge_e": 0.38, "Hirshfeld_spin": 0.96}], "angles_degrees": {"N–Ti–O": [104, 113, 114], "O–Ti–O": [105, 115]}, "zero_point_energy_eV": 3.728, "atoms_Å": "Ti 0.000 0.000 0.000; O -2.092 -1.882 -3.125; C -1.619 -1.371 -2.199; N -1.141 -0.838 -1.218; C 2.564 -1.618 0.745; O 1.303 -0.997 0.519; H 3.368 -0.887 0.574; H 2.670 -2.469 0.057; H 2.595 -1.973 1.785; C -2.492 -0.051 1.880; O -1.179 0.264 1.666; H -3.013 -0.461 1.003; H -2.504 -0.760 2.747; H -2.988 0.843 2.323; C 1.107 2.765 -0.943; O 0.457 1.591 -0.472; H 0.845 2.917 -2.000; H 0.757 3.619 -0.345; H 2.195 2.651 -0.832"}}, {"species": "Ti(NCO)(OMe)3⁻", "spin": "doublet", "⟨S²⟩_in_ωB97M-V": 0.75, "starts_relaxed": {"by the learned potential": 36, "by DFT": 3}, "in_ωB97X-D3(BJ)": {"parts": [{"part": "Ti", "count": 1, "Hirshfeld_charge_e": 0.53, "Hirshfeld_spin": 0.88}, {"part": "NCO", "count": 1, "distances_Å": {"Ti–N": 2.064}, "Hirshfeld_charge_e": -0.52, "Hirshfeld_spin": 0.05}, {"part": "OMe", "count": 2, "distances_Å": {"Ti–O": 1.881}, "Hirshfeld_charge_e": -0.32, "Hirshfeld_spin": 0.01}, {"part": "OMe", "count": 1, "distances_Å": {"Ti–O": 1.909}, "Hirshfeld_charge_e": -0.36, "Hirshfeld_spin": 0.04}], "angles_degrees": {"N–Ti–O": [103, 108], "O–Ti–O": [108, 120]}, "zero_point_energy_eV": 3.694, "atoms_Å": "Ti 0.000 0.000 0.000; O 2.074 -2.830 2.736; C 1.498 -2.079 1.996; N 0.923 -1.343 1.265; C 1.775 -0.326 -2.338; O 1.220 0.482 -1.349; H 2.130 0.286 -3.194; H 2.648 -0.900 -1.962; H 1.045 -1.059 -2.739; C -1.725 -2.369 -0.616; O -1.387 -1.033 -0.808; H -1.064 -2.877 0.115; H -2.768 -2.475 -0.245; H -1.666 -2.943 -1.567; C -1.845 1.206 1.966; O -0.809 1.340 1.044; H -2.625 0.497 1.618; H -1.480 0.840 2.948; H -2.343 2.182 2.144"}}], "notes_on_the_results": {"doubts": ["The singlet of Ti(NCO)(OMe)2⁻ lies too close to its triplet to be sure of its spin."]}, "run_times": ["ωB97X-D3(BJ) relaxations of a neutral species, with its vibrations, and its single points in four functionals and with spin–orbit coupling, and its ions at that structure, its Hartree–Fock orbitals and its dipole in small fields, in PySCF, 3 runs (14 to 19 atoms): 1,444 to 1,559 s each on 8 vCPUs (AMD EPYC).", "search over the ions' shapes, conformers and spins, with the learned potential OrbMol-v2, 5 runs (3 to 19 atoms): 12 to 126 s each on 4 vCPUs (AMD EPYC).", "ωB97X-D3(BJ) relaxations of a cation, with its vibrations, and its single points in four functionals and with spin–orbit coupling, in PySCF, 3 runs (14 to 19 atoms): 714 to 2,985 s each on 8 vCPUs (AMD EPYC, Intel Xeon).", "ωB97X-D3(BJ) relaxations of an anion, with its vibrations, and its single points in four functionals and with spin–orbit coupling, in PySCF, 3 runs (14 to 19 atoms): 1,359 to 2,545 s each on 8 vCPUs (AMD EPYC, Intel Xeon).", "ωB97X-D3(BJ) relaxations of a neutral species, with its vibrations, and its single points in four functionals and with spin–orbit coupling, and its ions at that structure, its Hartree–Fock orbitals and its dipole in small fields, in PySCF, 2 runs (3 to 5 atoms): 64 to 92 s each on 4 vCPUs (AMD EPYC).", "ωB97X-D3(BJ) relaxations of a cation, with its vibrations, and its single points in four functionals and with spin–orbit coupling, in PySCF, 2 runs (3 to 5 atoms): 71 to 102 s each on 4 vCPUs (AMD EPYC).", "ωB97X-D3(BJ) relaxations of an anion, with its vibrations, and its single points in four functionals and with spin–orbit coupling, in PySCF, 2 runs (3 to 5 atoms): 67 to 70 s each on 4 vCPUs (AMD EPYC).", "search over shapes, conformers and spins, with the learned potential OrbMol-v2 (14 atoms): 25 s on 4 vCPUs (Intel Xeon)."]}